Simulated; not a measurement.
{"formula": "Cs4K2SbAs", "space_group": "P-6m2", "property": "spin–orbit splittings at the band edges", "method": {"name": "r²SCAN with spin–orbit coupling", "program": "dft", "known_error": "In our tests on 11 semiconductors with no atom heavier than tellurium, r²SCAN's split-off energies were typically 5% under the measured ones (in Carrier and Wei, arXiv:cond-mat/0403409), while its gaps are usually too narrow, and its spin splittings have had only one test against measurement (Sakano et al., arXiv:1205.3005)."}, "notes": ["The bands, and so the gap, were made self-consistent with spin–orbit coupling, with no atom moved."], "caution": "The crystal's structure or ground state is in some doubt; see the notes after the results.", "structure": {"cell": {"a": 6.042, "c": 11.67}, "sites": [["Cs", "2g", 0, 0, 0.3389], ["Cs", "2h", "1/3", "2/3", 0.1714], ["K", "1e", "2/3", "1/3", 0], ["K", "1f", "2/3", "1/3", 0.5], ["Sb", "1a", 0, 0, 0], ["As", "1d", "1/3", "2/3", 0.5]], "relaxed_in": "r²SCAN+rVV10", "starting_structure": "a calculated one from the Open Quantum Materials Database"}, "values": {"r²SCAN_gap_without_the_coupling_eV": 0.51, "r²SCAN_gap_with_the_coupling_eV": 0.49, "valence_top_at": "M", "conduction_bottom_at": "Γ", "valence_spin_splitting_meV": 0, "valence_spin_splitting_coefficient_α_eV_Å": "under 0.05", "conduction_spin_splitting_meV": 0, "conduction_spin_splitting_coefficient_α_eV_Å": "under 0.05"}, "ground_state": {"method": "r²SCAN+rVV10", "program": "dft", "energy_above_hull_meV_per_atom": 13, "magnetic_order": "none"}, "notes_on_the_results": {"notes": ["Without the coupling, neither edge is a threefold level that lies clear of the other bands, so no split-off energy is given.", "Spins at the valence edge: the band's two branches lie within 1 meV of each other. Near M they have no splitting that is linear in k, or one with a coefficient under 0.05 eV Å. The fit gives about 0.038, which is too small to be resolved here.", "Spins at the conduction edge: the band's two branches lie within 1 meV of each other. Near Γ they have no splitting that is linear in k, or one with a coefficient under 0.05 eV Å.", "The remaining notes are on the crystal's structure and ground state.", "In r²SCAN+rVV10, a gap as narrow as this crystal's is often half the real one, or less."]}, "run_times": {"this_property": ["r²SCAN single point, 2 runs (8 atoms): 12 s (32 k-points) and 23 s (144 k-points) on 4 vCPUs (Intel Xeon).", "r²SCAN single point with band energies, 2 runs (8 atoms, 75 k-points): 19 s (bands at 18 k-points) and 38 s (bands at 56 k-points) on 4 vCPUs (Intel Xeon).", "r²SCAN+SOC single point with band energies (8 atoms, 75 k-points, with a search for the band edges over many further k-points): 52 s on 16 vCPUs (Intel Xeon).", "Together these used 20 vCPU-minutes."]}}